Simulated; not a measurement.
{"formula": "SrCa2PbBr8", "space_group": "P2/m", "property": "spin–orbit splittings at the band edges", "method": {"name": "r²SCAN with spin–orbit coupling", "program": "dft", "known_error": "In our tests on 11 semiconductors with no atom heavier than tellurium, r²SCAN's split-off energies were typically 5% under the measured ones (in Carrier and Wei, arXiv:cond-mat/0403409), while its gaps are usually too narrow, and its spin splittings have had only one test against measurement (Sakano et al., arXiv:1205.3005)."}, "notes": ["The bands, and so the gap, were made self-consistent with spin–orbit coupling, with no atom moved.", "The crystal has an inversion, which with time reversal keeps every level twofold, so no band's spins are split.", "Coordinates of k are in the reciprocal axes of the conventional cell.", "The remaining notes are on the crystal's structure and ground state.", "Without spin–orbit coupling, the gap in r²SCAN+rVV10 of a halide of Tl or Pb is typically about 10% too narrow.", "With spin–orbit coupling a gap in r²SCAN+rVV10 is usually too narrow, so it needn't be nearer the real one than the gap without."], "values": {"r²SCAN_gap_without_the_coupling_eV": 4.21, "r²SCAN_gap_with_the_coupling_eV": 3.36, "valence_top_at": "zone-boundary point k = (0.5, 0.5, 0)", "conduction_bottom_at": "near k = (0.33, 0, 0.17)", "valence_spin_splitting_meV": 0, "valence_spin_splitting_coefficient_α_eV_Å": 0, "conduction_spin_splitting_meV": 0, "conduction_spin_splitting_coefficient_α_eV_Å": 0}, "structure": {"cell": {"a": 6.648, "b": 8.827, "c": 7.019, "beta": 89.93}, "sites": [["Sr", "1a", 0, 0, 0], ["Ca", "2l", 0.5, 0.2506, 0.5], ["Pb", "1b", 0, 0.5, 0], ["Br", "2m", 0.2618, 0, 0.3551], ["Br", "2n", 0.2593, 0.5, 0.3555], ["Br", "4o", 0.2587, 0.2507, 0.8418]], "relaxed_in": "r²SCAN+rVV10", "starting_structure": "a calculated one from the Alexandria database"}, "ground_state": {"method": "r²SCAN+rVV10", "program": "dft", "energy_above_hull_meV_per_atom": 32, "magnetic_order": "none"}, "notes_on_the_results": {"notes": ["Without the coupling, the conduction edge at the zone-boundary point k = (0, 0, 0.5) has three levels within 507 meV. With it, the second pair of levels there lies 1.28 eV higher than the first, and the third 1.60 eV higher. The closest fit to one threefold level has a split-off energy of 1.39 eV. That doesn't count as a value, since levels so far apart may be unrelated, and fit by chance.", "Without the coupling, the valence edge isn't a threefold level that lies clear of the other bands, so it gets no split-off energy."]}, "run_times": {"this_property": ["r²SCAN single point, 2 runs (12 atoms): 9 s (24 k-points) and 25 s (96 k-points) on 4 vCPUs (Intel Xeon).", "r²SCAN single point with band energies (12 atoms, 24 k-points, bands at 69 k-points): 10 s on 16 vCPUs (Intel Xeon).", "r²SCAN single point with band energies (12 atoms, 24 k-points, bands at 31 k-points): 22 s on 4 vCPUs (Intel Xeon).", "r²SCAN+SOC single point with band energies (12 atoms, 24 k-points, with a search for the band edges over many further k-points): 27 s on 16 vCPUs (Intel Xeon).", "Together these used 14 vCPU-minutes."]}}